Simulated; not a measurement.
{"formula": "Ti2Ni2RhIrAl2", "space_group": "P-4m2", "property": "relaxed structure and formation energy", "method": {"name": "r²SCAN", "program": "dft", "known_error": "On alloys and other crystals with few anions or none in our tests, it missed measured formation enthalpies by 0.05 eV per atom and volumes by 1.5% on average. Its competing phases and elements may have used any of our builds. Put on one zero, their energies agreed within 0.13 meV per atom in nine of ten, but about one magnetic run in fifty ended in another state."}, "notes": ["A learned potential took the relaxation's first steps, and DFT finished it. No distortion of lower symmetry was looked for, except any that an order of spins or orbitals brings, so the crystal may be unstable against one.", "The values with spin–orbit coupling rest on a further run, with no atom moved and the spins started along c. All the others leave it out.", "The hull is built from a list of measured and predicted phases of these elements, in the same method. Most of those were relaxed by a learned potential and then loosely by DFT, which in a few left the potential's cell as it was.", "In our tests the cohesive energies of 22 transition metals missed by 0.4 eV per atom on average, and a compound carries its elements' errors in proportion.", "A label such as Ni1 counts that element's sites, in the structure's order.", "The formation energy is relative to ω-Ti (lower in r²SCAN than its usual form), ferromagnetic fcc Ni, fcc Rh, fcc Ir and fcc Al.", "Our list of phases has no other structure of this formula, so none was compared.", "Its gap is called direct or indirect in the zone of the magnetic cell, which is twice as large as the crystal's primitive cell and folds its bands.", "r²SCAN can choose the wrong magnetic order, or give one to a crystal that really has none."], "caution": "Some of these results are doubtful; see the notes after them.", "values": {"formation_energy_eV_per_atom": -0.849, "energy_above_hull_meV_per_atom": 8, "cohesive_energy_eV_per_atom": 5.65, "band_gap_eV": 0.16, "gap_is_direct": false, "least_direct_gap_eV": 0.37, "density_g_per_cm3": 8.66, "volume_Å3_per_atom": 13.47, "magnetic_order": "antiferromagnetic", "kind_of_order_is_decided_in_this_method": true, "net_moment_μB_per_formula_unit": 0.0, "formation_energy_with_spin_orbit_eV_per_atom": -0.845, "band_gap_with_spin_orbit_eV": 0.13, "dimensions_of_bonding": 3, "is_polar": false, "nearest_neighbours_Å": {"Ni–Al": 2.59, "Rh–Al": 2.59, "Ti–Ni": 2.59, "Ti–Ir": 2.6}, "neighbours": {"Ti": "4 Ni (2 at 2.59 and 2 at 2.60 Å), 2 Rh at 2.59 Å, 2 Ir at 2.60 Å and 6 Al (1 at 2.98, 4 at 3.00 and 1 at 3.01 Å)", "Ni1": "4 Al at 2.59 Å, 4 Ti at 2.59 Å, 2 Ir at 3.00 Å and 4 Rh at 3.00 Å", "Ni2": "4 Ti at 2.60 Å, 4 Al at 2.60 Å, 2 Rh at 3.00 Å and 4 Ir at 3.00 Å", "Rh": "4 Al at 2.59 Å, 4 Ti at 2.59 Å and 6 Ni at 3.00 Å", "Ir": "4 Ti at 2.60 Å, 4 Al at 2.60 Å and 6 Ni at 3.00 Å", "Al": "4 Ni (2 at 2.59 and 2 at 2.60 Å), 2 Rh at 2.59 Å, 2 Ir at 2.60 Å and 6 Ti (1 at 2.98, 4 at 3.00 and 1 at 3.01 Å)"}, "lowest_mixture_of_other_formulas": [{"formula": "Ni2TiAl", "space_group": "Fm-3m", "share_of_atoms": 0.5, "formation_energy_eV_per_atom": -0.636, "structure_is_from": "the Materials Project"}, {"formula": "Ir2TiAl", "space_group": "I4/mmm", "share_of_atoms": 0.25, "formation_energy_eV_per_atom": -1.078, "structure_is_from": "OQMD"}, {"formula": "Rh2TiAl", "space_group": "I4/mmm", "share_of_atoms": 0.25, "formation_energy_eV_per_atom": -1.077, "structure_is_from": "OQMD"}], "energy_above_that_mixture_meV_per_atom": 8}, "structure": {"cell": {"a": 4.241, "c": 5.992}, "sites": [["Ti", "2g", 0, 0.5, 0.2493], ["Ni", "1a", 0, 0, 0], ["Ni", "1c", 0.5, 0.5, 0.5], ["Rh", "1b", 0.5, 0.5, 0], ["Ir", "1d", 0, 0, 0.5], ["Al", "2g", 0, 0.5, 0.7517]], "relaxed_in": "r²SCAN", "before_relaxation": {"source": "a calculated one from the Open Quantum Materials Database", "space_group": "P-4m2", "cell": {"a": 4.259, "c": 6.023}, "sites": [["Ti", "2g", 0, 0.5, 0.25], ["Ni", "1a", 0, 0, 0], ["Ni", "1c", 0.5, 0.5, 0.5], ["Rh", "1b", 0.5, 0.5, 0], ["Ir", "1d", 0, 0, 0.5], ["Al", "2g", 0, 0.5, 0.7519]]}}, "notes_on_the_results": {"notes": ["Spin–orbit coupling changes the gap by at most a third, and on average narrows the direct gaps by under a third of the least one, so the bands are taken not to be inverted by it.", "Calculated moments can open a gap as narrow as this crystal's in one that is really a metal, as r²SCAN's do in TaSe₂, though a real gap may also be wider."]}, "run_times": {"relaxation_and_ground_state": ["The learned potential PET-OMat, first guess at the structure, which DFT may not use (8 atoms): 10 s on 4 vCPUs (AMD EPYC).", "r²SCAN single point, 10 runs (8 atoms): from 8 s (300 k-points, light settings) to 20 s (294 k-points, spin-polarised, light settings) on 4 vCPUs (AMD EPYC), summing to 2.2 min.", "r²SCAN single point, 6 runs (16 atoms, spin-polarised): from 15 s (147 k-points, light settings) to 30 s (225 k-points) on 16 vCPUs (AMD EPYC), summing to 2.0 min.", "r²SCAN relaxation, 6 runs: from 11 s (8 atoms, 768 k-points, 5 steps) to 31 s (16 atoms, 225 k-points, spin-polarised, 5 steps) on 16 vCPUs (AMD EPYC), summing to 1.8 min.", "r²SCAN single point with band energies, 6 runs (16 atoms, spin-polarised): from 12 s (54 k-points, bands at 13 k-points) to 61 s (225 k-points, bands at 185 k-points) on 16 vCPUs (AMD EPYC), summing to 2.9 min.", "r²SCAN+SOC single point with band energies, 2 runs (16 atoms, 54 k-points): 34 s (with a search for the band edges over many further k-points) and 35 s (bands at 13 k-points) on 16 vCPUs (AMD EPYC).", "Together these used 2.2 vCPU-hours."]}}